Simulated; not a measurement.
{"formula": "C10H4Br4N2", "space_group": "P-1", "property": "spin–orbit splittings at the band edges", "method": {"name": "r²SCAN with spin–orbit coupling", "program": "dft", "known_error": "In our tests on 11 semiconductors with no atom heavier than tellurium, r²SCAN's split-off energies were typically 5% under the measured ones (in Carrier and Wei, arXiv:cond-mat/0403409), while its gaps are usually too narrow, and its spin splittings have had only one test against measurement (Sakano et al., arXiv:1205.3005)."}, "notes": ["The bands, and so the gap, were made self-consistent with spin–orbit coupling, with no atom moved.", "The crystal has an inversion, which with time reversal keeps every level twofold, so no band's spins are split.", "Coordinates of k are in the reciprocal axes of the conventional cell.", "The remaining notes are on the crystal's structure and ground state.", "In a crystal of molecules, the gap in r²SCAN+rVV10 was typically 35 to 45% narrower than by G₀W₀ in our tests."], "structure": {"cell": {"a": 7.388, "b": 7.887, "c": 10.969, "alpha": 96.4, "beta": 105.55, "gamma": 95.65}, "sites": [["C", "2i", 0.0032, 0.2118, 0.2624], ["C", "2i", 0.0268, 0.6343, 0.7867], ["C", "2i", 0.1298, 0.4683, 0.199], ["C", "2i", 0.1524, 0.9025, 0.7156], ["C", "2i", 0.1875, 0.1695, 0.2953], ["C", "2i", 0.188, 0.8937, 0.596], ["C", "2i", 0.2727, 0.028, 0.8098], ["C", "2i", 0.332, 0.2817, 0.2783], ["C", "2i", 0.4118, 0.1363, 0.7826], ["C", "2i", 0.4302, 0.1129, 0.6595], ["H", "2i", 0.2171, 0.0535, 0.3372], ["H", "2i", 0.4774, 0.2542, 0.3039], ["H", "2i", 0.4622, 0.8066, 0.3665], ["H", "2i", 0.5046, 0.2347, 0.855], ["N", "2i", 0.3032, 0.4285, 0.2303], ["N", "2i", 0.3207, 0.9913, 0.5674], ["Br", "2i", 0.0358, 0.7233, 0.4611], ["Br", "2i", 0.0978, 0.6786, 0.1321], ["Br", "2i", 0.2503, 0.0501, 0.978], ["Br", "2i", 0.2719, 0.5682, 0.8254]], "relaxed_in": "r²SCAN+rVV10", "starting_structure": "a measured one from the Crystallography Open Database"}, "values": {"r²SCAN_gap_without_the_coupling_eV": 3.73, "r²SCAN_gap_with_the_coupling_eV": 3.71, "valence_top_at": "zone-boundary point k = (−0.5, 0.5, 0.5)", "conduction_bottom_at": "near k = (0.08, −0.17, 0.42)", "valence_spin_splitting_meV": 0, "valence_spin_splitting_coefficient_α_eV_Å": 0, "conduction_spin_splitting_meV": 0, "conduction_spin_splitting_coefficient_α_eV_Å": 0}, "ground_state": {"method": "r²SCAN+rVV10", "program": "dft", "energy_above_hull_meV_per_atom": 313, "magnetic_order": "none"}, "notes_on_the_results": {"notes": ["Without the coupling, neither edge is a threefold level that lies clear of the other bands, so no split-off energy is given."]}, "run_times": {"this_property": ["r²SCAN single point, 2 runs (40 atoms): 7 s (18 k-points) and 13 s (72 k-points) on 16 vCPUs (AMD EPYC).", "r²SCAN single point with band energies, 2 runs (40 atoms, 18 k-points): 14 s (bands at 44 k-points) and 17 s (bands at 82 k-points) on 16 vCPUs (AMD EPYC).", "r²SCAN+SOC single point with band energies (40 atoms, 18 k-points, with a search for the band edges over many further k-points): 23 s on 16 vCPUs (AMD EPYC).", "Together these used 20 vCPU-minutes."]}}